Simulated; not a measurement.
{"formula": "EuNiGe2", "space_group": "Cmcm", "property": "surface energy and work function", "of": {"face": "(0 1 0)", "terminations": ["Ge, with Eu at 1.09 Å beneath it as cut", "Ge, with Eu at 1.09 Å beneath it as cut"]}, "method": {"name": "r²SCAN on a slab", "program": "dft", "known_error": "In our r²SCAN tests on four faces of Fe and Ni, work functions were 0.25 to 1.0 eV too low, and Fe's mean surface energy matched measurement; other magnets' are untested."}, "notes": ["The slab was started in the crystal's magnetic order, and no other was tried at the face.", "The surface stress is rough: in our test on one face of a metal, it went from 0.8 to 1.9 N/m with the mesh and the thickness.", "The moments are sizes, for each element's outermost atoms, however deep those lie. Each is within a sphere whose radius is about 0.4 of its atom's shortest bond, so a change in that bond at the face changes the value by that alone.", "The cut breaks 22.5 Eu–Ge (3.33 Å) and 11.2 Ge–Ge (2.55 Å) bonds per nm², for the two new faces together.", "The slab's two sides end in the same planes, but their atoms may lie differently, so its energy and stress are their means, and any pair of numbers has one for each.", "The slab is bare and stoichiometric. A learned potential (PET-OMat) chose its cut and starting positions, from which r²SCAN relaxed it. A reconstruction may have been missed, and no other thickness was tried.", "The remaining notes are on the crystal's structure and ground state.", "r²SCAN puts Eu's filled 4f levels too high, which narrows the gap of a compound of divalent Eu or closes it, and its volume can be 5% too small. It also binds trivalent Eu too weakly, by about 0.6 eV for each Eu atom beyond its usual error, in our test against measurement.", "r²SCAN can choose the wrong magnetic order in a metal."], "structure": {"cell": {"a": 4.279, "b": 16.82, "c": 4.162}, "sites": [["Eu", "4c", 0, 0.1082, 0.25], ["Ni", "4c", 0, 0.318, 0.25], ["Ge", "4c", 0, 0.4564, 0.25], ["Ge", "4c", 0, 0.75, 0.25]], "relaxed_in": "r²SCAN", "starting_structure": "a calculated one from the Materials Project", "slab": {"atoms": 64, "thickness_A": 16.8, "surface_cell": {"a": 5.97, "b": 11.94, "gamma": 88.4}}}, "values": {"mean_surface_energy_J_per_m2": 1.36, "work_function_eV": [4.55, 4.15], "mean_tensile_surface_stress_averaged_over_directions_N_per_m": -0.3, "outer_atoms_move_out_from_slab_middle_A": [{"Ge": -0.16}, {"Ge": -0.2}], "moment_within_spheres_of_topmost_atoms_μB": [{"Eu": 6.76}, {"Eu": 6.74}], "their_moment_within_spheres_in_the_crystal_μB": [{"Eu": 6.72}, {"Eu": 6.72}]}, "ground_state": {"method": "r²SCAN", "program": "dft", "energy_above_hull_meV_per_atom": 0, "magnetic_order": "antiferromagnetic"}, "notes_on_the_results": {"notes": ["Relaxing forms new Ge–Ge bonds of 2.49 Å in place of severed ones, and doubles the face's cell."]}, "run_times": {"this_property": ["The learned potential PET-OMat, first guess at the structure, which DFT may not use (16 atoms): 6 s on 4 vCPUs (Intel Xeon).", "The learned potential PET-OMat, screening and relaxations of candidate slabs, 4 runs (at most 96 atoms): from 37 s (1 face) to 2.8 min (12 faces) on 16 vCPUs, summing to 6.2 min.", "r²SCAN relaxation in a fixed cell, 2 runs (48 atoms, 25 k-points, spin-polarised, cell with vacuum, 5 steps): 2.4 to 3.4 min each on 16 vCPUs.", "r²SCAN relaxation in a fixed cell (64 atoms, 28 k-points, spin-polarised, cell with vacuum, 8 steps): 17 min on 32 vCPUs (Intel Xeon).", "r²SCAN single point, 6 runs (spin-polarised): from 3.4 min (16 atoms, 784 k-points) to 18 min (64 atoms, 50 k-points, cell with vacuum) on 16 vCPUs (Intel Xeon), summing to 43 min.", "Together these used 24 vCPU-hours.", "These runs were for 3 cuts of its faces together."]}}